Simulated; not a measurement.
{"formula": "RbAgRuBr6", "space_group": "C2", "property": "Mössbauer parameters", "of": {"nucleus": "99Ru"}, "method": {"name": "r²SCAN+rVV10", "program": "dft", "known_error": "In our tests its isomer shifts missed 11 measured ones by 0.06 mm/s on average, of a range of 1.9."}, "notes": ["The parameters are for atoms at rest. Velocities are for the γ ray of 89.4 keV. The coupling is eQVzz, for the excited level's tabulated quadrupole moment Q of +231 mb (Stone, IAEA, INDC(NDS)-0833, 2021).", "The hyperfine field rests on the calculated magnetic order, leaves out its orbital and dipolar parts, which can be as large, and isn't given as a value. In our tests on two oxides, with parallel spins, it was 0.9 and 2.9 times the measured one.", "The isomer shift is against Ru metal, from the density at the nucleus by a straight line that is fitted to the measured shifts of 11 sites. Four of those are complex ions, which we calculated in salts of our own choice. We haven't compared this nucleus's calculated couplings with measured ones.", "The gradients are those of the magnetic state, whose order, uneven filling of the orbitals or slight distortion can give a site a gradient or an asymmetry that the structure's symmetry forbids.", "The gradient at Ru depends on how its open d shell is filled, which spin–orbit coupling, left out here, can change. In our tests on four salts of Fe with nearly degenerate d orbitals, the splittings were mostly 1.6 to 3 times too large.", "Where the asymmetry is near 1, the signs and Vzz's axis say little.", "The remaining notes are on the crystal's structure and ground state.", "Without a U, the gap in r²SCAN+rVV10 of a compound with moments on an open d shell can be several times too narrow.", "r²SCAN+rVV10 can choose the wrong magnetic order, or give one to a crystal that really has none."], "caution": "The crystal's structure or ground state is in some doubt; see the notes after the results.", "values": {"sites": {"Ru": {"isomer_shift_mm_per_s": -0.5, "quadrupole_coupling_mm_per_s": -1.23, "Vzz_1e21_V_per_m2": -15.9, "asymmetry": 0.96, "Vzz_axis": "at 56° to its shortest bond (to Br)", "contact_hyperfine_field_T": null}}}, "structure": {"cell": {"a": 7.191, "b": 11.698, "c": 7.161, "beta": 91.46}, "sites": [["Rb", "2a", 0, 0, 0], ["Ag", "2b", 0, 0.6842, 0.5], ["Ru", "2b", 0, 0.3323, 0.5], ["Br", "4c", 0.1472, 0.485, 0.6905], ["Br", "4c", 0.1713, 0.1866, 0.6916], ["Br", "4c", 0.2385, 0.821, 0.7245]], "relaxed_in": "r²SCAN+rVV10", "starting_structure": "a calculated one from the Alexandria database"}, "ground_state": {"method": "r²SCAN+rVV10", "program": "dft", "energy_above_hull_meV_per_atom": 81, "magnetic_order": "antiferromagnetic"}, "notes_on_the_results": {"notes": ["At Ru the calculation gives a contact hyperfine field of size 27.8 T.", "By Löwdin's projections, Ru's d orbitals hold 6.73 electrons, and dxy + dx²−y² − (dxz + dyz)/2 − dz² is −0.45, with z along the axis of Vzz. These counts move charge from anions to cations, so they compare only between sites with like neighbours, and to about 0.03 electron. A positive imbalance makes Vzz more positive, but uneven p orbitals, which aren't counted, often outweigh it.", "The remaining notes are on the crystal's structure and ground state.", "The crystal's relaxation began in space group P312 with 9 atoms in the primitive cell, and didn't keep that symmetry.", "The ground state leaves out spin–orbit coupling, which is strong on Ru, and can change or remove the moments, and with them the order and any gap."]}, "run_times": {"this_property": ["r²SCAN+rVV10 single point with electric field gradients (18 atoms, 96 k-points, spin-polarised): 2.1 min on 16 vCPUs (Intel Xeon).", "r²SCAN+rVV10 single point (18 atoms, 96 k-points, spin-polarised): 3.1 min on 16 vCPUs (Intel Xeon).", "Together these used 83 vCPU-minutes."]}}